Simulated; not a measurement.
{"formula": "AgAl2", "space_group": "P4/nmm", "property": "plasma frequency and Fermi velocity", "method": {"name": "r²SCAN", "program": "The DFT code and BoltzTraP2 26.3.1", "known_error": "In our tests on 28 metals, its plasma frequencies missed the measured ones by 13% in the median and were mostly too high, most of all in the magnets Fe and FeSn, at 1.7 and 2.6 times the measured."}, "notes": ["BoltzTraP2 interpolated the bands from 8976 irreducible k-points. The sums over the Fermi surface are at 300 K, without spin–orbit coupling. The plasma frequency is Drude's, unscreened. All electrons are taken to have one mean free path λ, which isn't calculated. Correlations that make electrons heavier are left out."], "caution": "The crystal's structure or ground state is in some doubt; see the notes after the results.", "values": {"plasma_frequency_eV": 8.21, "rms_fermi_velocity_1e5_m_per_s": 12.5, "resistivity_times_mean_free_path_1e-16_ohm_m2": 9.46, "lowest_plasma_frequency_eV": 5.86, "highest_plasma_frequency_eV": 9.16, "resistivity_times_mean_free_path_along_best_axis_1e-16_ohm_m2": 7.74, "resistivity_times_mean_free_path_along_worst_axis_1e-16_ohm_m2": 17.0}, "structure": {"origin_choice": 2, "cell": {"a": 2.849, "c": 12.027}, "sites": [["Ag", "2c", 0.25, 0.25, 0.0914], ["Al", "2c", 0.25, 0.25, 0.4166], ["Al", "2c", 0.25, 0.25, 0.7478]], "relaxed_in": "r²SCAN", "starting_structure": "a calculated one from the Alexandria database"}, "ground_state": {"method": "r²SCAN", "program": "dft", "energy_above_hull_meV_per_atom": 10, "magnetic_order": "none"}, "notes_on_the_results": {"notes": ["The plasma frequency is 9.16 eV in the ab plane and 5.86 along c, with a root mean square of 8.21. On their own k-mesh, these sums have 0.27 states per eV and atom at the Fermi level.", "The resistivity times λ is 7.74 × 10⁻¹⁶ Ω m² in the ab plane and 17.0 along c, with a harmonic mean of 9.46.", "The remaining notes are on the crystal's structure and ground state.", "Another structure of this formula, one from Alexandria in space group P-3m1, lies 7 meV per atom below the crystal."]}, "run_times": {"this_property": ["r²SCAN single point with band energies, 7 runs (6 atoms, 484 k-points): from 10 s (bands at 90 k-points) to 17 s (bands at 320 k-points) on 4 vCPUs (Intel Xeon), summing to 1.7 min.", "r²SCAN single point with band energies, 9 runs (6 atoms, 484 k-points): from 4 s (bands at 507 k-points) to 19 s (bands at 1,795 k-points) on 16 vCPUs, summing to 1.7 min.", "BoltzTraP2, band interpolation and Boltzmann transport, 4 runs (6 atoms, 5 bands): from 11 s (90 irreducible k-points) to 21 s (1,296 irreducible k-points) on 4 vCPUs (Intel Xeon), summing to 55 s.", "BoltzTraP2, band interpolation and Boltzmann transport, 2 runs (6 atoms, 5 bands): 54 s (3,366 irreducible k-points) and 5.8 min (8,976 irreducible k-points) on 32 vCPUs.", "Together these used 4.2 vCPU-hours."]}}